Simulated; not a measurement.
{"formula": "YFeSbO6", "space_group": "P312", "property": "band gap and magnetic moments under pressure", "method": {"name": "r²SCAN+U (U = 2.5 eV on Fe), from cells of slightly less and more volume with the shape and atoms relaxed, at 0 K", "program": "dft", "known_error": "In our tests of r²SCAN on nine mostly stiff crystals without moments, the gap's dE/d ln V was on average 1.0 eV from the measured one and its dE/dP 7 meV per GPa, though a soft crystal's error per GPa can be many times that, and those tests say nothing of a magnet's slopes."}, "notes": ["The slopes leave out spin–orbit coupling, which can change them.", "The remaining notes are on the crystal's structure and ground state.", "In our tests on oxides, the gap in r²SCAN with a U missed measured ones by 0.5 eV on average, and was about as often too wide as too narrow.", "r²SCAN+U can choose the wrong magnetic order, or give one to a crystal that really has none."], "caution": "Some of these results are doubtful; see the notes after them.", "values": {"gap_slope_with_pressure_meV_per_GPa": -2.1, "gap_slope_with_log_volume_eV": 0.3, "least_direct_gap_slope_with_log_volume_eV": 0.33, "log_moment_slope_with_log_volume": 0.19, "hydrostatic_bulk_modulus_GPa": 147}, "structure": {"cell": {"a": 5.123, "c": 4.897}, "sites": [["Y", "1a", 0, 0, 0], ["Fe", "1d", "1/3", "2/3", 0.5], ["Sb", "1f", "2/3", "1/3", 0.5], ["O", "6l", 0.0048, 0.3647, 0.279]], "relaxed_in": "r²SCAN+U (U = 2.5 eV on Fe)", "starting_structure": "a calculated one, made by putting other elements into a structure from the Materials Project or the Crystallography Open Database and relaxing it with the learned potential PET-OMat"}, "ground_state": {"method": "r²SCAN+U", "program": "dft", "energy_above_hull_meV_per_atom": 80, "band_gap_eV": 0.6, "band_gap_with_spin_orbit_eV": 0.6, "magnetic_order": "ferromagnetic", "kind_of_order_is_decided_in_this_method": false}, "notes_on_the_results": {"notes": ["With 2% less and more volume (steps of 0.02 in ln V), and the shape and atoms relaxed, in the same magnetic order, the pressure changes by +3.08 and −2.81 GPa, which is a bulk modulus of 147 GPa. Each 1% of volume changes a by 0.23% and c by 0.53%.", "The r²SCAN+U gap changes by −5 meV when squeezed and by +7 meV when stretched, so dE/d ln V is 0.30 eV and dE/dP is −2.1 meV per GPa.", "The least direct gap changes by −5 meV when squeezed and by +8 meV when stretched, so its dE/d ln V is 0.33 eV and its dE/dP is −2.2 meV per GPa.", "The integral of the spin density's size, which is 0.49 μB per atom, changes by −0.38% when squeezed and by +0.38% when stretched, so d ln m/d ln V is 0.19. The net moment doesn't change.", "A slope of under 1 eV in the volume is within the method's error, so even its sign is unsure.", "The remaining notes are on the crystal's structure and ground state.", "The magnetic order is undecided, since the lowest states are too close to rank with confidence.", "A distortion to a lower symmetry strains the crystal by up to 2.8% and shifts atoms by up to 0.08 Å, which is averaged out in the structure that is given."]}, "run_times": {"this_property": ["r²SCAN+U relaxation in a fixed cell, 7 runs (9 atoms, 360 k-points, spin-polarised): from 17 s (1 step) to 45 s (6 steps) on 16 vCPUs (AMD EPYC), summing to 3.8 min.", "r²SCAN+U single point with band energies, 3 runs (9 atoms, 360 k-points, bands at 78 k-points, spin-polarised): 15 to 17 s each on 16 vCPUs (AMD EPYC), summing to 48 s.", "Together these used 73 vCPU-minutes."]}}